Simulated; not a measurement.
{"formula": "Mg3Ag4Ga", "space_group": "Immm", "property": "electric field gradients and quadrupole couplings", "method": {"name": "r²SCAN", "program": "dft", "known_error": "In our tests on 74 crystals, 83 quadrupole couplings of various elements lay typically 10% from the measured ones, and within 25% four times in five, though small ones can be far off."}, "notes": ["The gradients are for atoms at rest. Vzz is the tensor's principal value of largest size. A coupling is the size of eQVzz/h, for the isotope's tabulated quadrupole moment Q (Stone, IAEA, INDC(NDS)-0833, 2021). A site's number counts its element's sites in the structure's order."], "caution": "Some of these results are doubtful; see the notes after them.", "structure": {"cell": {"a": 3.881, "b": 4.267, "c": 17.189}, "sites": [["Mg", "2a", 0, 0, 0], ["Mg", "4j", 0.5, 0, 0.3691], ["Ag", "4i", 0, 0, 0.2464], ["Ag", "4j", 0.5, 0, 0.1224], ["Ga", "2c", 0.5, 0.5, 0]], "relaxed_in": "r²SCAN", "starting_structure": "a calculated one from the Alexandria database"}, "values": {"sites": {"Mg1": {"Vzz_1e21_V_per_m2": -0.44, "asymmetry": 0.6, "isotope": "25Mg", "quadrupole_coupling_size_MHz": 2.13, "highest_NQR_line_MHz": 0.603}, "Mg2": {"Vzz_1e21_V_per_m2": -0.43, "asymmetry": 0.77, "isotope": "25Mg", "quadrupole_coupling_size_MHz": 2.05, "highest_NQR_line_MHz": 0.564}, "Ag1": {"Vzz_1e21_V_per_m2": 1.41, "asymmetry": 0.24}, "Ag2": {"Vzz_1e21_V_per_m2": -2.45, "asymmetry": 0.32}, "Ga": {"Vzz_1e21_V_per_m2": -0.53, "asymmetry": 0.23, "Vzz_axis": "along b", "isotope": "69Ga", "quadrupole_coupling_size_MHz": 2.2, "highest_NQR_line_MHz": 1.11}}}, "ground_state": {"method": "r²SCAN", "program": "dft", "energy_above_hull_meV_per_atom": 27, "magnetic_order": "none"}, "notes_on_the_results": {"notes": ["At Ga, a coarser mesh of k-points changes the gradient by 20%.", "By Löwdin's projections, Ga's p orbital along the axis of Vzz holds 1.12 electrons, and the two across it 1.12 each on average. These counts move charge from anions to cations, so they compare only between sites with like neighbours, and to about 0.03 electron. In our tests an imbalance of under 0.2 electron followed the gradient poorly.", "At Mg1, Mg2, Ag1 and Ag2, a coarser mesh of k-points may change the gradient by up to a quarter, or by 0.04 × 10²¹ V/m² where it is small.", "The remaining notes are on the crystal's structure and ground state.", "The crystal's relaxation began in space group C2/m with 8 atoms in the primitive cell, and ended within 0.03 Å of the higher symmetry of space group Immm.", "Another structure of this formula, one from Alexandria in space group I4/mmm, lies 22 meV per atom below the crystal."]}, "run_times": {"this_property": ["r²SCAN single point with electric field gradients, 2 runs (8 atoms): 9 s (3,087 k-points) and 10 s (1,280 k-points) on 16 vCPUs.", "r²SCAN single point (8 atoms, 675 k-points): 39 s on 4 vCPUs (Intel Xeon).", "Together these used 7.7 vCPU-minutes."]}}